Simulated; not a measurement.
{"formula": "Cu2GaBSe4", "space_group": "I-4", "property": "phonon spectrum", "method": {"name": "harmonic phonons by finite displacements in r²SCAN", "program": "The DFT code for the forces and phonopy 4.13 for the interpolation, with our own scripts for the force constants and sums", "known_error": "In our tests of r²SCAN on insulators without moments, the highest optical frequency at Γ, without any longitudinal shift, was typically 1.3% from the measured one (91 crystals) and the entropy at 298 K 1.2% (62), with nine in ten within about 6 and 4%, but one soft polar mode was 30% too low."}, "notes": ["The force constants are from frozen waves at 4 distinct wavevectors, on a superlattice that is at least 10 Å across.", "The LO–TO splitting is from Born charges and ε∞ found by perturbation theory with r²SCAN.", "The optical frequencies at Γ are without the shift of the longitudinal modes.", "The sums over the modes are given whether or not the crystal survives to each temperature, and leave out anharmonicity and thermal expansion.", "An instability between the calculated wavevectors could be missed, as could a weak one to a uniform strain.", "The Debye temperature is that of a Debye spectrum with the same mean frequency, and can lie far from the usual one, which rests on the sound waves.", "The dispersion's lines are in the reciprocal axes of the conventional cell, and run from Γ up to the wave that doubles the primitive cell. A point with * is interpolated, which is least sure for the lowest branches, and can make a real mode imaginary. At ζ = 0 the longitudinal modes have their shift for that direction.", "Wavevectors q are in the reciprocal axes of the conventional cell.", "The remaining notes are on the crystal's structure and ground state.", "r²SCAN puts Cu's and Ag's filled d levels too high, so such a compound's gap is typically 0.6 to 1.1 eV too narrow, and can close."], "values": {"has_imaginary_modes": false, "highest_frequency_cm-1": 561, "optical_frequencies_at_gamma_cm-1": [68, 68, 101, 105, 124, 124, 167, 167, 193, 198, 201, 206, 206, 206, 230, 251, 251, 264, 529, 532, 532], "highest_longitudinal_frequency_at_gamma_cm-1": 543, "frequencies_at_zone_boundary_cm-1": {"q = (1/2, 1/2, 0)": [61, 65, 69, 70, 76, 79, 101, 117, 145, 159, 171, 182, 190, 199, 204, 204, 226, 228, 254, 258, 261, 537, 537, 561], "q = (1/2, 0, 1/2)": [62, 65, 77, 82, 87, 106, 113, 117, 135, 143, 149, 173, 199, 202, 206, 211, 212, 226, 254, 260, 264, 516, 545, 548], "q = (0, 0, 1)": [63, 63, 73, 73, 83, 90, 105, 105, 135, 155, 169, 169, 190, 201, 201, 210, 224, 226, 253, 253, 269, 541, 551, 551]}, "dispersion_cm-1": {"(ζ, 0, 0)": {"ζ = 0": [0, 0, 0, 68, 68, 101, 105, 124, 126, 167, 173, 193, 198, 201, 206, 206, 206, 230, 251, 259, 264, 529, 532, 543], "ζ = 1/4*": [41, 45, 66, 69, 75, 98, 106, 121, 124, 158, 163, 193, 195, 202, 204, 207, 213, 228, 252, 260, 264, 522, 536, 544], "ζ = 1/2*": [65, 69, 72, 80, 93, 107, 109, 117, 126, 147, 150, 182, 189, 204, 208, 211, 212, 227, 254, 260, 264, 517, 545, 547], "ζ = 3/4*": [67, 70, 72, 81, 84, 94, 107, 109, 136, 157, 161, 166, 194, 198, 204, 209, 219, 227, 255, 258, 264, 530, 550, 551], "ζ = 1": [63, 63, 73, 73, 83, 90, 105, 105, 135, 155, 169, 169, 190, 201, 201, 210, 224, 226, 253, 253, 269, 541, 551, 551]}, "(ζ, ζ, 0)": {"ζ = 0": [0, 0, 0, 68, 68, 101, 105, 124, 126, 167, 173, 193, 198, 201, 206, 206, 206, 230, 251, 259, 264, 529, 532, 543], "ζ = 1/8*": [27, 32, 51, 68, 72, 99, 105, 119, 127, 161, 168, 194, 197, 201, 203, 208, 212, 229, 252, 258, 265, 526, 535, 543], "ζ = 1/4*": [48, 59, 67, 74, 92, 94, 104, 108, 129, 147, 170, 191, 194, 195, 208, 209, 214, 229, 254, 257, 264, 524, 539, 546], "ζ = 3/8*": [62, 66, 70, 71, 81, 88, 98, 117, 136, 153, 171, 184, 192, 196, 206, 209, 219, 231, 255, 258, 261, 531, 538, 556], "ζ = 1/2": [61, 65, 69, 70, 76, 79, 101, 117, 145, 159, 171, 182, 190, 199, 204, 204, 226, 228, 254, 258, 261, 537, 537, 561]}, "(0, 0, ζ)": {"ζ = 0": [0, 0, 0, 68, 68, 102, 105, 124, 124, 167, 167, 193, 198, 204, 206, 206, 212, 230, 251, 251, 272, 532, 532, 540], "ζ = 1/4*": [21, 21, 37, 69, 69, 100, 105, 122, 122, 168, 168, 194, 196, 204, 205, 205, 210, 232, 252, 252, 271, 534, 534, 540], "ζ = 1/2*": [41, 41, 68, 70, 70, 94, 106, 116, 116, 169, 169, 186, 194, 203, 204, 204, 214, 232, 252, 252, 270, 540, 542, 542], "ζ = 3/4*": [57, 57, 72, 72, 83, 89, 109, 109, 119, 169, 169, 170, 191, 202, 202, 208, 219, 230, 253, 253, 269, 541, 549, 549], "ζ = 1": [63, 63, 73, 73, 83, 90, 105, 105, 135, 155, 169, 169, 190, 201, 201, 210, 224, 226, 253, 253, 269, 541, 551, 551]}}, "density_of_states": {"bin_width_cm-1": 40, "percent_of_modes": [1, 16, 16, 9, 15, 18, 12, 0, 0, 0, 0, 0, 1, 12, 0]}, "mean_frequency_cm-1": 206, "mean_frequency_by_element_cm-1": {"Cu": 124, "Ga": 177, "B": 516, "Se": 176}, "debye_temperature_of_the_mean_frequency_K": 395, "widest_gap_cm-1": 244, "branch_groups": [{"branches": 18, "range_cm-1": [0, 232], "kinetic_energy_percent": {"Se": 56, "Cu": 33}}, {"branches": 3, "range_cm-1": [251, 272], "kinetic_energy_percent": {"Se": 57, "Ga": 42}}, {"branches": 3, "range_cm-1": [516, 561], "kinetic_energy_percent": {"B": 94}}], "zero_point_energy_meV_per_atom": 38.3, "vibrational_free_energy_meV_per_atom": {"50 K": 38, "100 K": 34, "200 K": 16, "298 K": -12, "600 K": -140, "1000 K": -367}, "vibrational_entropy_J_per_K_mol_atoms": {"50 K": 3.6, "100 K": 10.9, "200 K": 23.1, "298 K": 31.7, "600 K": 48.1, "1000 K": 60.6}, "isochoric_heat_capacity_J_per_K_mol_atoms": {"50 K": 6.9, "100 K": 14.4, "200 K": 20.3, "298 K": 22.5, "600 K": 24.2, "1000 K": 24.7}, "isochoric_specific_heat_at_298_K_J_per_g_K": 0.343, "mean_on_site_force_constant_N_per_m": {"Cu": 68, "Ga": 156, "B": 176, "Se": 172}, "rms_displacement_along_one_axis_at_298_K_Å": {"Cu": 0.116, "Ga": 0.09, "B": 0.087, "Se": 0.084}, "rms_displacement_along_one_axis_at_0_K_Å": {"Cu": 0.051, "Ga": 0.043, "B": 0.06, "Se": 0.039}, "rms_displacement_by_axis_at_298_K_Å": {"Cu": {"c": 0.116, "perpendicular to c": 0.116}, "Ga": {"c": 0.087, "perpendicular to c": 0.092}, "B": {"c": 0.086, "perpendicular to c": 0.088}, "Se": {"c": 0.085, "perpendicular to c": 0.083}}}, "structure": {"cell": {"a": 5.434, "c": 10.452}, "sites": [["Cu", "2a", 0, 0, 0], ["Cu", "2c", 0, 0.5, 0.25], ["Ga", "2b", 0, 0, 0.5], ["B", "2d", 0, 0.5, 0.75], ["Se", "8g", 0.2204, 0.2728, 0.8635]], "relaxed_in": "r²SCAN", "starting_structure": "a calculated one, made by putting other elements into a structure from the Materials Project or the Crystallography Open Database and relaxing it with the learned potential PET-OMat"}, "ground_state": {"method": "r²SCAN", "program": "dft", "energy_above_hull_meV_per_atom": 36, "magnetic_order": "none"}, "notes_on_the_results": {"notes": ["The zone's boundary is listed only where a wave doubles the cell. The softest mode there has 45% of its kinetic energy on Cu, 42% on Se and 12% on Ga, and moves the atoms mostly perpendicular to c. Cu moves furthest."]}, "run_times": {"this_property": ["r²SCAN single point, 15 runs (8 atoms, 128 k-points): 20 to 32 s each on 4 vCPUs (AMD EPYC), summing to 7.3 min.", "r²SCAN single point, 44 runs (16 atoms, 64 k-points): 12 to 23 s each on 16 vCPUs (AMD EPYC), summing to 13 min.", "r²SCAN DFPT permittivity and Born charges with their ground state (8 atoms, 128 k-points, 432-point k-mesh for the density and further k-points of its own for the field's response): 1.7 min on 4 vCPUs (AMD EPYC 9R45).", "phonopy, phonon spectrum and thermal properties from given force constants (8 atoms): 4 s on 4 vCPUs (AMD EPYC).", "phonopy, phonon density of states from given force constants (8 atoms): 3 s on 4 vCPUs (AMD EPYC).", "phonopy, phonon dispersion from given force constants (8 atoms): 2 s on 4 vCPUs (AMD EPYC).", "Together these used 4.1 vCPU-hours."]}}